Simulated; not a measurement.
{"title": "A matched pair for the selective deposition of Mo: Mo(C₆H₆)₂, with aniline as the inhibitor, on W(110) and on Si₃N₄", "precursor": "Mo(C₆H₆)₂ [bis(benzene)molybdenum]", "inhibitor": "aniline", "co-reactant": "H₂ [hydrogen]", "series": ["Selective deposition: each precursor, after aniline, on two surfaces. The first is bare W(110), and the second is amorphous Si₃N₄ with 4.3 NH₂ and 4.3 NH per nm²", "Selective deposition: Mo(C₆H₆)₂ [bis(benzene)molybdenum], after each inhibitor, on two surfaces. The first is bare W(110), and the second is amorphous Si₃N₄ with 4.3 NH₂ and 4.3 NH per nm²"], "method": "Plane-wave PAW DFT, on periodic slabs. Learned potentials quenched any glass and proposed the poses and paths, and r²SCAN+rVV10 refined the lowest, so it gives the structures, bond lengths and charges. The other functionals' energies are single points on those structures, with hybrids only where the slab has a gap. A lower pose or path may exist, and only a few sorts of first reaction were searched. On a layer those were up to three sorts at what is left of the surface, and one attack on the inhibitor.", "known_errors": "Such calculations failed our test of whether they predict a measured selectivity. A kinetic rule, which we fixed beforehand, turned their energies into a call of growth on one surface, on the other, or with no selectivity. It was right for 22 of 50 published cases (44%), where always saying “no selectivity” is right for 25. Of the 25 selective cases it got 6 and had 3 backwards, and it called 9 of the other 25 selective. Where all the functionals agreed it was right for 19 of 38. On 24 further cases it got 11, as does that same guess. This tests the slabs, the energies and that rule together, and says nothing of any one energy's accuracy. The simpler comparisons of rates that are given here weren't tested themselves, and neither they nor the methods' agreement should be read as a forecast of whether or where a film grows. Each surface is one small, ideal patch, which is taken to stay as it is. A rate is that of the most reactive site that was found, however scarce, so a face with few such sites can seem as reactive as one with many. Steps, grain boundaries, dirt, later reactions, the precursor's decomposition in the gas and the growth of nuclei are left out, so a ratio of first steps' rates isn't a film's selectivity. This method's transition states missed our check against measurements: r²SCAN+rVV10 put 18 of 19, mostly of small molecules on silicon and metals, lower against the gas than experiments do, and was off by 0.38 eV on average (76% of their mean size, or 3.7 decades in a rate at 250 °C), and rev-vdW-DF2 by 0.30 eV (59%). A second check judged r²SCAN+rVV10's mean errors by pass marks that we fixed beforehand. Its measurements are mostly of small molecules, and its desorptions mostly of weakly bound ones, near 200 K. The 55 free-energy barriers to desorption from metals were 22% off, mostly too high, which passes, but is no better than guessing one value for all (rev-vdW-DF2 was 30% off, mostly too low, and misses). Without Au and Ag r²SCAN+rVV10's error is 32%, which would miss. The 31 on bare oxides and graphite were 18% off, which passes (rev-vdW-DF2 was 29% off, and misses). The 20 prefactors of desorption were 1.5 decades off, mostly too high, which only just passes, but is no better than guessing one value for all. The 16 free-energy barriers to a first reaction on metals were 26% off, mostly too low, which misses (rev-vdW-DF2 was 26% off, mostly too low, and misses). The 14 free-energy barriers to a layer's decomposition on metals were 51% off, mostly too high, which misses, and is no better than guessing one value for all (rev-vdW-DF2 was 50% off, and misses). The worst was four times too high, in a perfect layer that left its fragments no free site, and 3 more layers gave no value. The 10 chances that a precursor reacts at a collision were 4.2 decades off, too high in 8, which misses, and is no better than guessing one value for all (rev-vdW-DF2 was 4.0 decades off, too high in 8, and misses). About half of those references are our estimates from the dose that saturates a face, whereas the calculation is for its best site. The 12 chances that H₂ or CH₄ reacts at a collision with a metal were 1.6 decades off, too high in 12, which passes (rev-vdW-DF2 was 1.0 decades off, too high in 10, and passes). The 43 full layers' densities were 27% off, which misses. On metals the outcome was right for 42 of 43 molecules that react on heating, and 18 of 27 that leave whole, which misses. Another 5 of its slowest cases hadn't ended. No rate was checked for a precursor of Mo, Ru or Hf, on a native oxide, or for any precursor on a layer. The Si₃N₄ slab isn't in its lowest form. The values here count from the slab as it was prepared, unless they say otherwise.", "definitions": "Energies are electronic ones, in eV, with no zero-point term. A binding energy, a top and a reaction energy count from the surface and the molecule apart, and are negative where they lie lower. A reaction's top is its highest saddle, or what stands in for one, and its products may lie higher still. Its barrier is that top above the whole molecule's bound state, as it's given. No barrier was searched between that state and the gas or a path's start, so the desorption barrier is taken as the binding's size. A reaction's values are those of the site where its path was followed, and its product may lie lower at another. A table of the fastest reaction's rates takes each method's own fastest at each temperature. But on a layer each reaction's way in from the gas was followed too, and gives the top where it's the harder step. A layer's loss counts from the intact layer, with any co-reactant apart. It's that of one of the better-held molecules, so a weaker one may go sooner, and the last ones later. A method that has no value for it is given r²SCAN+rVV10's in the fates. Those and the uptakes are a freshly dosed layer's, before any co-reactant. A star marks what is bound to the surface, and ·H a molecule or ligand that has taken up a hydrogen.", "rates": {"about": "Rates are by transition-state theory, from each named method's energies on r²SCAN+rVV10's structures, with a value for each temperature. The spread is the range of the methods' logarithms. rev-vdW-DF2 and optB88-vdW are close kin, so their agreement shows little. Gases are ideal, with their translation, rigid rotation, symmetry number and spin. Calculated vibrations are r²SCAN+rVV10's harmonic ones, of the whole molecule and of the surface's light atoms that it engages. A small imaginary one counts as real, and any under 50 cm⁻¹ is raised to that. Estimated vibrations come from a rule of ours, which turns a gas's rigid motions into soft vibrations and is fitted to calculated ones, so their prefactors are only typical ones. On 919 calculated states, most of them outside that fit, it misses the free energy's thermal part by 12% on average (about 13-fold in a rate at 280 °C), and by far more with bulky ligands, so it's shifted to match a like calculated state where there is one. For a bulky precursor that is bonded or reacting on an insulator's layer, that shift instead comes from fits of ours to how tightly its structure is held, made on about 4,000 calculated states. With each face left out in turn, they miss those states' thermal part by 5% on average (about threefold in a rate at 250 °C). They're less sure in the most crowded states, and at a top that is no saddle. On a conductor's layer the same fits are used, and are less sure, since they were made on insulators. They're corrected there by half of their mean miss on the clean face, for that precursor or else for others. Every site is taken to cover 0.2 nm², to match the calculated one, to ignore its neighbours and to trap each molecule that strikes it while it's empty. Desorption follows from that by detailed balance. “At once” marks a constant over kT/h, about 10¹³ s⁻¹, where this theory fails and no spread is given. A reaction's rate is how fast an unreacted site is converted for good, if that were its only reaction. A product can fall back until its by-product leaves, or until a further step uses it up, which is assumed to take a second. Only the time that a site spends unreacted is counted, so a rate can exceed that step's. A layer's group that leaves as a molecule counts as lost only once it's in the gas. An H atom that splits off an arriving molecule on a metal is assumed not to return. The rate includes the wait for a molecule, so it can't exceed the collisions, and methods that all reach that limit may still differ on the barrier. Tunnelling, other conformers and a weakly bound molecule's free gliding are left out, so the spread isn't the whole error. These are single steps on an ideal face, and not rates of growth.", "celsius": [150, 250, 350], "pressures_Pa": {"precursor": 10, "inhibitor": 100, "co-reactant": 100}}, "surfaces": {"W(110)": {"is": "bare W(110)", "work_function_eV": {"r²SCAN+rVV10": 4.99}}, "Si₃N₄": {"is": "amorphous Si₃N₄ with 4.3 NH₂ and 4.3 NH per nm²", "note": "This is one patch of 1.2 nm² of one glass, whose sites differ from each other and from other patches'. Its top has tetrahedra that share an edge, which may be unusually reactive.", "slab's_band_edges_from_the_vacuum_eV": {"r²SCAN+rVV10": {"highest_filled": -4.53, "lowest_empty": -0.76}, "HSE06-D3(BJ)": {"highest_filled": -5.15, "lowest_empty": -0.75}}}}, "precursor_on_the_clean_surfaces": {"W(110)": {"cell": "1.13 nm², 64 atoms before the gas, 3×3 k-points and 510 eV", "doubts": ["Some of these results are doubtful; see the notes after them."], "whole_molecule": {"held_by": "4 bonds between its Mo and the face's W and 14 bonds between its C and the face's W", "shortest_distances_Å": {"its Mo to the face's W": 2.55, "its C to the face's W": 2.08}, "its_most_stretched_bond": "Mo–C, by 82%", "bader_charge_of_the_bound_molecule_e": -2.24, "binding_energy_eV": {"r²SCAN+rVV10": -5.24, "rev-vdW-DF2": -4.55, "optB88-vdW": -4.1, "spread": "1.14 eV (22%)"}, "vibrations": "calculated", "desorption": {"log10_prefactor_per_second_at_250_C": 19.2, "log10_rate_constant_per_second": {"r²SCAN+rVV10": [-45.0, -32.7, -24.4], "rev-vdW-DF2": [-36.8, -26.0, -18.8], "optB88-vdW": [-31.5, -21.8, -15.2], "spread": [13.5, 10.9, 9.2]}}}, "fastest_reaction_by_r²SCAN+rVV10_at_250_C": {"equation": "Mo(C₆H₆)₂ → C₁₂H₁₁Mo* + H*, by C–H scission", "doubts": ["Its top is the highest structure on the lowest way through all that DFT's search calculated, and may be no true saddle.", "Some of these results are doubtful; see the notes after them."], "sort": "scission of one of its C–H bonds", "lengths_at_its_top_Å": {"C–H, parting": 1.74}, "bader_charge_of_the_gas's_atoms_at_its_end_e": -2.88, "reaction_energy_eV": {"r²SCAN+rVV10": -5.41, "rev-vdW-DF2": -4.67, "optB88-vdW": -4.19, "spread": "1.22 eV (23%)"}, "vibrations": "calculated", "log10_prefactor_per_second_at_250_C": 13.7, "notes_on_the_results": {"doubts": ["An approximate top stands in for its transition state, so its rate is rough. By r²SCAN+rVV10 at 250 °C its H could return within a second, so its rate holds only if that H is carried off.", "On its path the molecule comes near its periodic image, so the values include that contact."]}}, "log10_rate_of_the_fastest_reaction_per_site_per_second": {"r²SCAN+rVV10": [4.2, 4.2, 4.1], "rev-vdW-DF2": [4.2, 4.2, 4.1], "optB88-vdW": [4.2, 4.2, 4.1], "spread": [0.0, 0.0, 0.0]}, "other_reactions": [{"equation": "Mo(C₆H₆)₂ → Mo(C₆H₆)* + C₆H₆*", "doubts": ["Some of these results are doubtful; see the notes after them."], "r²SCAN+rVV10": {"reaction_energy_eV": -5.5}, "notes_on_the_results": {"doubts": ["One of its bonds parts where no saddle was located, so its saddle is that of another stage.", "On its path the molecule comes near its periodic image, so the values include that contact."]}}], "notes_on_the_results": {"doubts": ["The bound molecule comes within 2.2 Å of its periodic image, so its energy includes that contact.", "The bound molecule has a bond far longer than in the gas (Mo–C, by 82%), so it's only loosely called whole. Its binding, and the barriers that count from it, are those of a molecule that has already opened or partly come apart."]}}, "Si₃N₄": {"cell": "1.16 nm², 105 atoms before the gas, 1×1 k-points and 510 eV", "whole_molecule": {"held_by": "no bond or hydrogen bond, going by distances", "shortest_distances_Å": {"its Mo to the face's H": 2.92}, "bader_charge_of_the_bound_molecule_e": 0.01, "binding_energy_eV": {"r²SCAN+rVV10": -0.83, "rev-vdW-DF2": -0.71, "optB88-vdW": -0.92, "HSE06-D3(BJ)": -0.93, "ωB97M-V": -0.94, "spread": "0.23 eV (28%)"}, "vibrations": "calculated", "desorption": {"log10_prefactor_per_second_at_250_C": 16.7, "log10_rate_constant_per_second": {"r²SCAN+rVV10": [8.2, 9.9, 10.9], "rev-vdW-DF2": [9.6, 11.0, 11.9], "optB88-vdW": [7.1, 8.9, 10.2], "HSE06-D3(BJ)": [7.0, 8.8, 10.1], "ωB97M-V": [6.9, 8.8, 10.1], "spread": [2.7, 2.2, 1.8]}}}, "fastest_reaction_by_r²SCAN+rVV10_at_250_C": {"equation": "Mo(C₆H₆)₂ → Mo(C₆H₆)* + C₆H₆", "doubts": ["Some of these results are doubtful; see the notes after them."], "sort": "loss of its C₆H₆ to the gas", "lengths_at_its_top_Å": {"Mo–C, parting": 4.66, "Mo–N, forming": 2.37}, "reaction_energy_with_the_by_product_in_the_gas_eV": {"r²SCAN+rVV10": 0.9, "rev-vdW-DF2": 0.91, "optB88-vdW": 0.74, "HSE06-D3(BJ)": 0.77, "spread": "0.17 eV (19%)"}, "desorption_barrier_of_the_by_product_eV": {"r²SCAN+rVV10": 0.53, "rev-vdW-DF2": 0.45, "optB88-vdW": 0.62, "HSE06-D3(BJ)": 0.59, "spread": "0.17 eV (32%)"}, "vibrations": "calculated", "log10_prefactor_per_second_at_250_C": 12.5, "notes_on_the_results": {"doubts": ["Its saddle is very loose, or another motion's."]}}, "log10_rate_of_the_fastest_reaction_per_site_per_second": {"r²SCAN+rVV10": [-16.2, -13.2, -11.1], "rev-vdW-DF2": [-17.4, -14.1, -11.9], "optB88-vdW": [-13.3, -10.9, -9.1], "HSE06-D3(BJ)": [-14.0, -11.4, -9.6], "spread": [4.1, 3.2, 2.8]}, "other_reactions": [{"equation": "N–H* + Mo(C₆H₆)₂ → N–Mo(C₆H₆)(C₆H₆·H)*", "doubts": ["Its top is the highest structure on the lowest way through all that DFT's search calculated, and may be no true saddle."], "r²SCAN+rVV10": {"reaction_energy_eV": 0.22}, "notes_on_the_results": {"doubts": ["At 250 °C its product mostly falls back."]}}]}}, "inhibitor_on_the_clean_surfaces": {"W(110)": {"cell": "1.13 nm², 64 atoms before the gas, 3×3 k-points and 510 eV", "whole_molecule": {"held_by": "10 bonds between its C and the face's W and 1 bond between its N and the face's W", "shortest_distances_Å": {"its C to the face's W": 2.19, "its N to the face's W": 2.28}, "its_most_stretched_bond": "C–C, by 6%", "bader_charge_of_the_bound_molecule_e": -1.12, "binding_energy_eV": {"r²SCAN+rVV10": -3.68, "rev-vdW-DF2": -3.2, "optB88-vdW": -2.91, "spread": "0.77 eV (21%)"}, "vibrations": "calculated", "desorption": {"log10_prefactor_per_second_at_250_C": 19.5, "log10_rate_constant_per_second": {"r²SCAN+rVV10": [-24.6, -16.1, -10.4], "rev-vdW-DF2": [-18.8, -11.5, -6.5], "optB88-vdW": [-15.3, -8.7, -4.2], "spread": [9.3, 7.4, 6.2]}}}, "fastest_reaction_by_r²SCAN+rVV10_at_250_C": {"equation": "aniline → NHPh* + H*, by N–H scission", "doubts": ["Some of these results are doubtful; see the notes after them."], "sort": "scission of its N–H bond", "lengths_at_its_top_Å": {"N–H, parting": 1.38}, "bader_charge_of_the_gas's_atoms_at_its_end_e": -1.82, "barrier_eV": {"r²SCAN+rVV10": 0.92, "rev-vdW-DF2": 0.89, "optB88-vdW": 0.91, "spread": "0.03 eV (3%)"}, "top_eV": {"r²SCAN+rVV10": -2.77, "rev-vdW-DF2": -2.31, "optB88-vdW": -2.0, "spread": "0.77 eV (28%)"}, "vibrations": "calculated", "log10_prefactor_per_second_at_250_C": 13.5, "notes_on_the_results": {"doubts": ["By r²SCAN+rVV10 at 250 °C its H could return within a second, so its rate holds only if that H is carried off.", "Its reaction energy is that of a lower form of the product, to which no way was calculated."]}}, "log10_rate_of_the_fastest_reaction_per_site_per_second": {"r²SCAN+rVV10": [4.4, 5.3, 5.3], "rev-vdW-DF2": [4.8, 5.3, 5.3], "optB88-vdW": [4.5, 5.3, 5.3], "spread": [0.4, 0.0, 0.0]}, "other_reactions": [{"equation": "aniline → C₆H₆N* + H*, by C–H scission", "r²SCAN+rVV10": {"top_eV": -2.75}}]}, "Si₃N₄": {"cell": "1.16 nm², 105 atoms before the gas, 1×1 k-points and 510 eV", "whole_molecule": {"held_by": "1 hydrogen bond between its H and the face's N", "shortest_distances_Å": {"its H to the face's N": 2.11}, "bader_charge_of_the_bound_molecule_e": -0.02, "binding_energy_eV": {"r²SCAN+rVV10": -0.89, "rev-vdW-DF2": -0.82, "optB88-vdW": -0.97, "HSE06-D3(BJ)": -0.98, "ωB97M-V": -0.91, "spread": "0.16 eV (18%)"}, "vibrations": "calculated", "desorption": {"log10_prefactor_per_second_at_250_C": 17.1, "log10_rate_constant_per_second": {"r²SCAN+rVV10": [7.8, 9.6, 10.8], "rev-vdW-DF2": [8.7, 10.3, 11.4], "optB88-vdW": [6.8, 8.8, 10.1], "HSE06-D3(BJ)": [6.8, 8.8, 10.1], "ωB97M-V": [7.6, 9.4, 10.7], "spread": [1.9, 1.5, 1.3]}}}, "fastest_reaction_by_r²SCAN+rVV10_at_250_C": {"equation": "aniline → NHPh* + H*, by N–H scission, opening one of the face's Si–N bonds", "sort": "scission of its N–H bond", "lengths_at_its_top_Å": {"N–H, parting": 1.36, "N–Si, parting": 1.89, "H–N, forming": 1.26, "N–Si, forming": 2.05}, "bader_charge_of_the_gas's_atoms_at_its_end_e": -0.46, "barrier_eV": {"r²SCAN+rVV10": 1.58, "rev-vdW-DF2": 1.53, "optB88-vdW": 1.59, "HSE06-D3(BJ)": 1.59, "ωB97M-V": 1.71, "spread": "0.18 eV (11%)"}, "top_eV": {"r²SCAN+rVV10": 0.69, "rev-vdW-DF2": 0.71, "optB88-vdW": 0.62, "HSE06-D3(BJ)": 0.61, "ωB97M-V": 0.8, "spread": "0.19 eV (28%)"}, "vibrations": "calculated", "log10_prefactor_per_second_at_250_C": 11.9}, "log10_rate_of_the_fastest_reaction_per_site_per_second": {"r²SCAN+rVV10": [-8.0, -6.9, -7.6], "rev-vdW-DF2": [-8.3, -7.6, -8.0], "optB88-vdW": [-7.1, -6.1, -6.9], "HSE06-D3(BJ)": [-7.1, -6.0, -6.8], "ωB97M-V": [-9.3, -7.6, -7.5], "spread": [2.2, 1.6, 1.2]}, "other_reactions": [{"equation": "NH₂* + aniline → NHPh* + NH₃", "r²SCAN+rVV10": {"top_eV": 0.96, "reaction_energy_with_the_by_product_in_the_gas_eV": -0.27}}]}}, "inhibitor_layers": {"W(110)": {"form": "a layer of C₆H₆N from aniline, held by N–W and C–W bonds (aniline → C₆H₆N* + ½ H₂)", "molecules_in_the_cell": 4, "molecules_per_nm2": 2.7, "height_Å": 3.5, "bonds_to_the_face": {"N–W": {"for_each_molecule": 2.0, "mean_Å": 2.21}, "C–W": {"for_each_molecule": 6.0, "mean_Å": 2.4}}, "share_of_the_face_hidden_from_above": 0.9, "widest_opening_from_above_Å": 1.9, "widest_opening_with_one_missing_Å": 4.2, "energy_of_adding_the_first_eV": {"r²SCAN+rVV10": -3.16, "rev-vdW-DF2": -2.84, "optB88-vdW": -2.62, "spread": "0.54 eV (17%)"}, "loss_by_H₂": {"equation": "C₆H₆N* + H₂ → aniline + H*", "doubts": ["Some of these results are doubtful; see the notes after them."], "note": "In r²SCAN+rVV10 its top is crossed far faster than this, and the rate is set by the escape of what leaves.", "reaction_energy_with_the_by_product_in_the_gas_eV": {"rev-vdW-DF2": 1.9, "optB88-vdW": 1.74}, "vibrations": "calculated", "notes_on_the_results": {"doubts": ["Its path passes through a minimum at -1.43 eV in r²SCAN+rVV10, and its rate includes the wait there, with another state's vibrations standing in for that minimum's.", "The layer is crowded, in that its weakest molecule gains 1.6 eV less than a lone one in r²SCAN+rVV10. Any one molecule's loss can relieve that, so a fast loss may only thin the layer."]}}}, "Si₃N₄": {"no_layer": "No layer was built, since by r²SCAN+rVV10 the whole molecule leaves within a second even at 100 °C, and no reaction that was found would leave a lasting product within an hour at 1 kPa and up to 400 °C."}}, "precursor_on_a_full_layer": {"W(110)": {"cell": "1.48 nm², with 136 atoms in the slab and its layer, 2×2 k-points and a cutoff of 510 eV", "not_searched": ["No attack on the inhibitor was searched, since none of the usual sorts suits it and this precursor.", "The products of scission of its Mo–C₆H₆ bond didn't keep their bonds as DFT relaxed them."], "whole_molecule": {"held_by": "no bond or hydrogen bond, going by distances", "shortest_distances_Å": {"its H to an inhibitor's H": 2.03}, "height_of_its_Mo_above_the_undisturbed_layer's_highest_heavy_atom_Å": 1.4, "bader_charge_of_the_bound_molecule_e": 0.04, "binding_energy_eV": {"r²SCAN+rVV10": -0.81, "rev-vdW-DF2": -0.67, "optB88-vdW": -0.89, "spread": "0.22 eV (27%)"}, "vibrations": "estimated", "desorption": {"log10_prefactor_per_second_at_250_C": 16.4, "log10_rate_constant_per_second": {"r²SCAN+rVV10": [8.2, 9.8, 10.8], "rev-vdW-DF2": [9.8, 11.1, 11.9], "optB88-vdW": [7.1, 8.9, 10.1], "spread": [2.7, 2.2, 1.8]}}}, "fastest_reaction_by_r²SCAN+rVV10_at_250_C": {"equation": "Mo(C₆H₆)₂ → C₁₂H₁₁Mo* + H*, by C–H scission", "doubts": ["Some of these results are doubtful; see the notes after them."], "sort": "scission of one of its C–H bonds", "lengths_at_its_top_Å": {"C–H, parting": 1.53}, "barrier_eV": {"r²SCAN+rVV10": 1.25, "rev-vdW-DF2": 1.38, "optB88-vdW": 1.52, "spread": "0.27 eV (22%)"}, "top_eV": {"r²SCAN+rVV10": 0.44, "rev-vdW-DF2": 0.71, "optB88-vdW": 0.63, "spread": "0.27 eV (61%)"}, "reaction_energy_eV": {"r²SCAN+rVV10": -0.7, "rev-vdW-DF2": -0.3, "optB88-vdW": -0.26, "spread": "0.44 eV (63%)"}, "vibrations": "estimated", "log10_prefactor_per_second_at_250_C": 11.3, "notes_on_the_results": {"doubts": ["By r²SCAN+rVV10 at 250 °C its H could return within a second, so its rate holds only if that H is carried off.", "The search moved inhibitors by up to 2.1 Å across the face, and the energies include that. No barrier to those moves was calculated, so the layer may block more than this shows."]}}, "log10_rate_of_the_fastest_reaction_per_site_per_second": {"r²SCAN+rVV10": [-4.6, -4.0, -3.5], "rev-vdW-DF2": [-7.8, -6.6, -5.7], "optB88-vdW": [-6.8, -5.8, -5.0], "spread": [3.2, 2.6, 2.2]}}}, "precursor_on_a_layer_with_one_molecule_missing": {"W(110)": {"cell": "1.48 nm², with 123 atoms in the slab and its layer, 2×2 k-points and a cutoff of 510 eV", "not_searched": ["No further reaction was searched, since in the learned potential the precursor reacts freely with the face itself."], "whole_molecule": {"held_by": "bonding of its H to the face's W and bonding of its C to the face's W", "shortest_distances_Å": {"its C to the face's W": 2.41, "its H to the face's W": 1.96}, "height_of_its_Mo_above_the_undisturbed_layer's_highest_heavy_atom_Å": 1.9, "bader_charge_of_the_bound_molecule_e": -0.69, "binding_energy_eV": {"r²SCAN+rVV10": -1.07, "rev-vdW-DF2": -0.83, "optB88-vdW": -0.85, "spread": "0.24 eV (22%)"}, "vibrations": "estimated", "desorption": {"log10_prefactor_per_second_at_250_C": 17.6, "log10_rate_constant_per_second": {"r²SCAN+rVV10": [4.7, 7.2, 8.8], "rev-vdW-DF2": [7.5, 9.4, 10.7], "optB88-vdW": [7.2, 9.2, 10.6], "spread": [2.8, 2.2, 1.9]}}}, "fastest_reaction_by_r²SCAN+rVV10_at_250_C": {"equation": "Mo(C₆H₆)₂ → C₁₂H₁₁Mo* + H*, by C–H scission, where the product has changes beyond this equation (1 C₆H₆ parted from the Mo)", "doubts": ["Some of these results are doubtful; see the notes after them."], "sort": "scission of one of its C–H bonds", "lengths_at_its_top_Å": {"C–H, parting": 1.49}, "barrier_eV": "Its top lies below the bound state that is given.", "reaction_energy_eV": {"r²SCAN+rVV10": -2.68, "rev-vdW-DF2": -2.32, "optB88-vdW": -2.33, "spread": "0.36 eV (13%)"}, "vibrations": "estimated", "notes_on_the_results": {"doubts": ["Its saddle wasn't followed down to the reactants and the products.", "Other bonds changed too, or an inhibitor was pushed up, and the energies include that."]}}, "log10_rate_of_the_fastest_reaction_per_site_per_second": {"r²SCAN+rVV10": [4.2, 4.2, 4.1], "rev-vdW-DF2": [4.2, 4.2, 4.1], "optB88-vdW": [4.2, 4.2, 4.1], "spread": [0.0, 0.0, 0.0]}}}, "comparison": {"about": "These are calculated steps on ideal slabs, and no forecast of whether or where a film grows, even where the methods agree. A rule that we built on such steps called 22 of 50 published cases of selective deposition rightly (44%), where always saying “no selectivity” gets 25. What follows comes from the same states as the rates above. The precursor's uptake is how often an empty site gains it for at least a second. Where the bound molecule stays that long, every collision is assumed to count, less any that a calculated saddle before that state turns back. Otherwise it's the collisions times the chance of its likeliest reaction that leaves its central atom there. It has a range where a product can fall back or carry that atom off, or where the whole molecule, if it ignored its neighbours, would fill most sites but leaves within a second, as the further step that uses that state up takes a second or no time. Where r²SCAN+rVV10 has a by-product leave within that second, its calculated exit is the further step, and gives no range. By our own criterion the inhibitor stays where a lone molecule takes the layer's form within 100 s at 100 Pa, and then can't return to the gas within a second. A form that loses an H to a metal, or an acidic one to a bare metallic nitride's N or a metal's adsorbed O (whose hop to the metal is assumed), stays instead unless it's over 0.2 eV uphill in free energy, with that H adsorbed or gone as H₂ at 0.1 Pa, and always where we lack the H's energy. The layer is then taken to be complete, unless heat removes one of its molecules, or takes one over the top of a scission on a metal (other than a β hydrogen's), within a second, which may only thin it, and the precursor then has no rate. Nor has it where a form that wouldn't last crosses such a top, or loses one of two fragments other than H, sooner than it returns to the gas. Otherwise, where no form stays the surface is taken to be clean, though a few molecules may still break there, and where only another form does, whose layer wasn't calculated, the precursor has no rate. A layer is full by our own cut-off on what a further molecule gains, and a missing molecule's site is as it was before the inhibitor came. Further bonds, cross-links and reactions of a molecule's leftover ligands are left out, and only a few sorts of loss were searched. A form that has given off a by-product is assumed not to return, though on a hydroxylated oxide it might, by taking a neighbouring OH's proton.", "the_inhibitor's_fate": {"W(110)": {"note": "These leave out its decomposition, which has no calculated rate.", "r²SCAN+rVV10": ["stays unless it decomposes", "stays unless it decomposes", "stays unless it decomposes"], "rev-vdW-DF2": ["stays unless it decomposes", "stays unless it decomposes", "stays unless it decomposes"], "optB88-vdW": ["stays unless it decomposes", "stays unless it decomposes", "stays unless it decomposes"]}, "Si₃N₄": {"r²SCAN+rVV10": ["reacts too slowly to stay", "reacts too slowly to stay", "reacts too slowly to stay"], "rev-vdW-DF2": ["reacts too slowly to stay", "reacts too slowly to stay", "reacts too slowly to stay"], "optB88-vdW": ["reacts too slowly to stay", "reacts too slowly to stay", "reacts too slowly to stay"], "HSE06-D3(BJ)": ["reacts too slowly to stay", "reacts too slowly to stay", "reacts too slowly to stay"], "ωB97M-V": ["reacts too slowly to stay", "reacts too slowly to stay", "reacts too slowly to stay"]}}, "log10_of_the_precursor's_uptake_on_W(110)_over_that_on_Si₃N₄": {"without the inhibitor": {"r²SCAN+rVV10": ["16.8 to 20.4", "14.5 to 17.4", "13.0 to 15.2"], "rev-vdW-DF2": ["18.0 to 21.6", "15.6 to 18.3", "13.9 to 16.0"], "optB88-vdW": ["15.0 to 17.5", "13.1 to 15.0", "11.8 to 13.3"], "spread": [4.1, 3.3, 2.7]}}, "at_250_C": {"the inhibitor": "By r²SCAN+rVV10, on W(110) the inhibitor stays unless it decomposes, and on Si₃N₄ it reacts too slowly to stay. On W(110) no rate is given for the layer's loss by heat.", "without the inhibitor": "By r²SCAN+rVV10, on W(110) the precursor binds by 5.2 eV and stays, and is assumed to be taken up at every collision, which is an upper limit, as any barrier on its way in is left out. On W(110) its bound state already has a bond far longer than in the gas, and so is partly reacted. On Si₃N₄ the precursor is taken up by reacting (Mo(C₆H₆)₂ → Mo(C₆H₆)* + C₆H₆), at under 10^-10 s⁻¹. On Si₃N₄ that reaction may have an easier way than the one that is given, so the rate may be too low. Its calculated uptake is at least tenfold faster on W(110) by all 3 methods."}}, "run_times": {"about": "Measured hours of all the calculations that this pair draws on, most of which other records share. A card is a GPU.", "programs": ["dft", "dft", "PET-MAD-S 1.6.0", "simple-dftd3 1.7"], "r²SCAN+rVV10": {"core_hours": 1345.57, "card_hours": 0.58}, "rev-vdW-DF2": {"core_hours": 112.18}, "optB88-vdW": {"core_hours": 167.49}, "HSE06-D3(BJ)": {"core_hours": 0.29, "card_hours": 0.11}, "ωB97M-V": {"core_hours": 0.26, "card_hours": 0.18}, "searches, and other runs": {"core_hours": 485.49, "card_hours": 0.31}}}